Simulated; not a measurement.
{"formula": "Ag2Pd2RhO6", "space_group": "C2/m", "property": "plasma frequency and Fermi velocity", "method": {"name": "r²SCAN", "program": "The DFT code and BoltzTraP2 26.3.1", "known_error": "In our tests on 28 metals, its plasma frequencies missed the measured ones by 13% in the median and were mostly too high, most of all in the magnets Fe and FeSn, at 1.7 and 2.6 times the measured."}, "notes": ["BoltzTraP2 interpolated the bands from 1490 irreducible k-points. The sums over the Fermi surface are at 300 K, without spin–orbit coupling. The plasma frequency is Drude's, unscreened. All electrons are taken to have one mean free path λ, which isn't calculated. Correlations that make electrons heavier are left out.", "These are the figures of the magnetic order that is given, and can change much with that order.", "The remaining notes are on the crystal's structure and ground state.", "Without a U, r²SCAN can turn an insulating oxide or halide with moments into a metal.", "r²SCAN can give a metal moments that are too large, or that the real one lacks, and can choose the wrong order."], "caution": "The crystal's structure or ground state is in some doubt; see the notes after the results.", "values": {"plasma_frequency_eV": 1.37, "rms_fermi_velocity_1e5_m_per_s": 1.4, "resistivity_times_mean_free_path_1e-16_ohm_m2": 43.9, "lowest_plasma_frequency_eV": 0.93, "highest_plasma_frequency_eV": 1.84, "resistivity_times_mean_free_path_along_best_axis_1e-16_ohm_m2": 26.8, "resistivity_times_mean_free_path_along_worst_axis_1e-16_ohm_m2": 86.4}, "structure": {"cell": {"a": 5.409, "b": 9.179, "c": 6.341, "beta": 102.64}, "sites": [["Ag", "4g", 0, 0.1657, 0], ["Pd", "4h", 0, 0.3368, 0.5], ["Rh", "2c", 0, 0, 0.5], ["O", "4i", 0.369, 0, 0.6605], ["O", "8j", 0.1196, 0.1671, 0.3353]], "relaxed_in": "r²SCAN", "starting_structure": "a calculated one from the Alexandria database"}, "ground_state": {"method": "r²SCAN", "program": "dft", "energy_above_hull_meV_per_atom": 97, "magnetic_order": "antiferromagnetic", "kind_of_order_is_decided_in_this_method": false}, "notes_on_the_results": {"notes": ["The plasma frequency is 1.84 eV at 16° from the normal to the bc plane, 1.17 at 16° from c and 0.93 along b, with a root mean square of 1.37. On their own k-mesh, these sums have 0.51 states per eV and atom at the Fermi level.", "The resistivity times λ is 26.8 × 10⁻¹⁶ Ω m² at 15° from the normal to the bc plane, 51.5 at 15° from c and 86.4 along b, with a harmonic mean of 43.9.", "The remaining notes are on the crystal's structure and ground state.", "The magnetic order is undecided, since the lowest states are too close to rank with confidence."]}, "run_times": {"this_property": ["r²SCAN single point with band energies, 11 runs (22 atoms, 336 k-points, spin-polarised): from 64 s (bands at 78 k-points) to 2.1 min (bands at 372 k-points) on 16 vCPUs (AMD EPYC), summing to 16 min.", "BoltzTraP2, band interpolation and Boltzmann transport, 4 runs (22 atoms): from 3 s (8 bands, 78 irreducible k-points) to 11 s (10 bands, 1,490 irreducible k-points) on 4 vCPUs (AMD EPYC), summing to 22 s.", "Together these used 4.2 vCPU-hours."]}}